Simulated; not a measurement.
{"film": "amorphous InGaZnO₄", "defect": "an oxygen vacancy", "method": "Plane-wave PAW DFT in VASP 6.6.1, with the potentials In_d, Ga_d_GW, Zn, O and H, at 450 eV, in a periodic amorphous cell of about 72 metal atoms, made self-consistent at the one k-point (¼, ¼, ¼). Each run begins with a rough one in PBEsol, which in a charged cell gives a BRMIX warning, as it starts from neutral atoms. Every run is a single point at a structure that r²SCAN relaxed in our DFT code, in a cell that a learned potential had quenched. A defect's structure is a minimum from a search about one site. It needn't be the lowest there, nor its charge the stable one. The cell has one defect for about 100 O, and a uniform background cancels any charge. Its O are matched to the perfect film's by the least movement, which also names any vacant site, and a distance from the defect is from the nearest of that site and its H. r²SCAN and LAK are meta-GGAs, and HSE06 is a screened hybrid. A quadrupole coupling, as NMR sees it, is C_Q = eQV_zz/h, where V_zz is the largest principal value in size of the electric field gradient at the nucleus, with the atoms at rest and no spin. η is that tensor's asymmetry, from 0 to 1, and near 1 the sign of C_Q means little. Q is 2.85783 for ²H, −25.58 for ¹⁷O, 772 for ¹¹⁵In, 107 for ⁷¹Ga and 122 for ⁶⁷Zn, in mb (Pyykkö, Mol. Phys. 116, 1328, 2018), the last good to 8%. The cores are frozen, so their polarisation is left out. The atoms described are any H, any hydroxyl's O, the nearest metal to any H on metal and, where electrons are trapped, the nearby metal or pair of metals whose spheres gain most s electrons in r²SCAN. Beside an H, those must also match the metals that hold the electrons in our DFT code. If that leaves no O or no metal, the most changed one is added, which is that within 4 Å whose 1s level the defect moves most, up or down. In, Ga and Zn count as bonded to O within 2.65, 2.35 and 2.5 Å, and to H within 2.45, 2.2 and 2.25, and H to O within 1.3.", "film's_making": "The film is modelled by 8 cubic, periodic and stoichiometric cells of 168 atoms, with no surface and no hydrogen of their own. A learned potential cooled each from a melt, at 10 K/ps from 1,900 to 700 K, at no pressure. r²SCAN relaxed the cells to zero pressure, though a cube keeps a shear stress of about 1 GPa, and aged them: it put a vacancy (neutral, and +2) or a proton at each O, or a hydride beside each metal atom, relaxed, undid that and relaxed again, and kept any form that was over 0.04 eV lower with no O–O or metal–metal bond. A wider search can still find lower ones. A sputtered or ALD film isn't made so, and its structure may differ.", "known_errors": "Against PySCF's r²SCAN with all electrons in 11 small molecules, the gradients at In, Ga and Zn were on average 10 to 12% too small with the usual potentials, and 2 to 4% with semicore ones, which free the next s and p shells. With either they were about 4% too small at O, and 3% too large at H. In four cells of amorphous InGaZnO₄, semicore potentials raised In's by 10%, Ga's by 9% and Zn's by 4%. No value here is corrected for that. In five defects' cells with the usual potentials, a cutoff of 600 eV or four k-points moved an element's in r²SCAN by under 1% on average. No larger cell was tried, and no second code has repeated a film.", "lab_check": "Against seven measured couplings of Zn, Ga and O in crystalline oxides and hydroxides, r²SCAN's median miss was 20%, which misses our bar of 15%, LAK's 20% and HSE06's 18%. r²SCAN's were 20 to 26% too small at three Ga, 43% at the one Zn, and up to 17% too large at three O. With semicore potentials, which we tried afterwards, its median miss was 18%. We found none at In or H, or in a film.", "series": "Quadrupole couplings: oxygen vacancies in amorphous InGaZnO₄", "cell": {"name": "cell 6, site 132", "atoms_with_no_defect": "In24 Ga24 Zn24 O96", "side_Å": 12.75, "film's_density_g/cm³": 5.84}, "charge": "0", "metals_about_the_vacant_site_in_the_perfect_film": "GaZn3", "atoms_within_4_Å_of_the_defect_or_described_below,_by_their_numbers_in_this_cell,_xyz_in_Å": "the vacant site: 0.00 0.00 0.00; Zn 63: -0.04 0.56 -1.57; Zn 71: -1.51 -0.88 -0.14; Ga 45: -0.64 1.51 0.80; Zn 55: 1.68 -1.81 0.94; O 112: -1.14 0.91 2.50; O 86: 1.64 1.31 2.06; O 132: -0.08 -0.90 -2.83; O 150: 0.25 3.08 0.20; O 98: 0.72 -1.58 2.57; O 75: -2.43 1.97 0.23; O 81: 1.24 1.97 -2.17; O 134: -1.44 -2.66 -1.05; O 117: -1.54 1.75 -2.28; O 93: 1.47 -2.81 -0.77; In 19: -1.39 -1.20 2.88; O 72: -2.72 -1.60 1.32; O 137: 3.32 -0.65 0.72; O 125: -3.20 -0.46 -1.22; Ga 34: 3.19 1.21 1.07; Ga 41: -3.11 1.38 -1.38; Zn 70: 2.92 0.92 -2.22; In 20: 1.65 -1.98 -2.90; O 76: 3.35 1.95 -0.61; Zn 54: 1.79 -0.15 3.50", "nuclei": [{"nucleus": "¹⁷O of atom 86", "is": "the most changed O within 4 Å", "neighbours_(and_how_many_O_each_metal_has)": "Ga at 1.84 Å (4 O), Zn at 1.93 Å (4 O), Zn at 2.05 Å (4 O)", "from_the_defect_Å": 2.95, "in_the_perfect_film": "Ga at 1.87 Å (4 O), Zn at 1.96 Å (4 O), Zn at 2.14 Å (4 O), Ga at 2.24 Å (5 O)", "moved_from_there_Å": 0.1, "in_the_perfect_film_in_r²SCAN": {"C_Q_MHz": -2.93, "η": 0.28}, "C_Q_MHz": {"r²SCAN": -3.26, "LAK": -3.16, "HSE06": -3.37}, "η": {"r²SCAN": 0.74, "LAK": 0.74, "HSE06": 0.71}}, {"nucleus": "⁷¹Ga of atom 45", "is": "a metal with a share of the trapped electrons", "neighbours": "O at 1.87, 1.90 and 1.93 Å; nearest metal Zn at 2.62 Å", "from_the_defect_Å": 1.82, "in_the_perfect_film": "O at 1.86, 1.88, 1.92, 2.00 and 2.24 Å; nearest metal Zn at 3.06 Å", "moved_from_there_Å": 0.32, "s_electrons_gained_in_r²SCAN": 0.07, "in_the_perfect_film_in_r²SCAN": {"C_Q_MHz": -21.9, "η": 0.26}, "C_Q_MHz": {"r²SCAN": -16.1, "LAK": -15.6, "HSE06": -16.4}, "η": {"r²SCAN": 0.26, "LAK": 0.38, "HSE06": 0.26}}, {"nucleus": "⁶⁷Zn of atom 71", "is": "a metal with a share of the trapped electrons", "neighbours": "O at 2.00, 2.02 and 2.05 Å; nearest metal Zn at 2.51 Å", "from_the_defect_Å": 1.75, "in_the_perfect_film": "O at 1.94, 1.99, 1.99 and 1.99 Å; nearest metal Zn at 2.93 Å", "moved_from_there_Å": 0.19, "s_electrons_gained_in_r²SCAN": 0.05, "in_the_perfect_film_in_r²SCAN": {"C_Q_MHz": -13.8, "η": 0.31}, "C_Q_MHz": {"r²SCAN": -12.7, "LAK": -13.9, "HSE06": -14.0}, "η": {"r²SCAN": 0.75, "LAK": 0.69, "HSE06": 0.67}}], "other_atoms_within_4_Å": {"columns": "the atom (and its neighbours), its distance from the defect in Å, C_Q in MHz in the perfect film in r²SCAN, the same here in r²SCAN, LAK and HSE06, and η here in r²SCAN", "rows": ["Zn 63 (3 O, was 4 O) 1.66 -18.0 16.4 17.0 17.3 0.38", "Zn 55 (4 O) 2.64 -14.6 -22.7 -23.1 -23.8 0.89", "O 112 (InGa2) 2.89 5.72 5.74 5.45 5.95 0.62", "O 132 (In2Zn) 2.97 5.69 5.62 5.29 5.81 0.41", "O 150 (In2Ga2) 3.10 -3.30 -3.32 -3.14 -3.47 0.60", "O 98 (InZn3) 3.10 -1.27 -1.84 -1.73 -1.94 0.41", "O 75 (Ga2Zn) 3.14 4.79 4.40 4.11 4.59 0.76", "O 81 (GaZn3, was InGaZn3) 3.18 -2.76 -2.36 -2.30 -2.38 0.91", "O 134 (In2GaZn) 3.21 -3.03 -2.90 -2.79 -3.03 0.53", "O 117 (In2GaZn) 3.26 1.40 -1.06 -1.02 -1.12 0.92", "O 93 (In2GaZn) 3.27 1.91 2.20 2.14 2.20 0.66", "In 19 (5 O) 3.41 -109 -104 -103 -112 0.82", "O 72 (In3Zn) 3.42 -2.98 -3.11 -2.90 -3.31 0.36", "O 137 (InGaZn2) 3.46 2.22 1.90 1.80 2.00 0.80", "O 125 (In2GaZn) 3.46 2.77 3.07 2.90 3.22 0.38", "Ga 34 (4 O) 3.58 16.5 17.4 17.4 17.9 0.62", "Ga 41 (4 O) 3.67 12.6 11.6 11.5 11.9 0.56", "Zn 70 (4 O) 3.78 28.9 27.2 27.6 27.6 0.65", "In 20 (5 O) 3.88 229 256 254 271 0.22", "O 76 (Ga2Zn) 3.92 3.73 3.51 3.29 3.66 0.69", "Zn 54 (4 O) 3.93 20.3 15.4 15.7 15.7 0.82"]}, "run_times": ["r²SCAN ground state, with core levels and field gradients, in VASP, 2 runs (167 to 168 atoms): 497 to 971 s each on 16 vCPUs (AMD EPYC, Intel Xeon).", "LAK ground state, with core levels and field gradients, in VASP (167 atoms): 997 s on 16 vCPUs (AMD EPYC).", "HSE06 ground state, with core levels and field gradients, in VASP (167 atoms): 3,092 s on 16 vCPUs (Intel Xeon)."]}